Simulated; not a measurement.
{"material": "amorphous SiO₂/largely crystalline HfO₂ with an oxide layer of Bi, at 3.6×10¹⁴ cations/cm²", "family": "thinner and thicker dipole layers between amorphous silica and largely crystalline hafnia", "design": {"dopant": "Bi", "codopant": null, "share": 50, "cations": 4}, "added_cations_1e14_per_cm2": {"Bi": 3.63}, "method": "Learned potentials made this structure. NEP89 quenched the two films, and PET-MAD relaxed them, and then, with every mass set to 25 u, melted the middle of the stack at 5000 K, held it at 3200 K for 4.5 ps, cooled it to 1400 K in 9 ps and then to 100 K, and relaxed it. r²SCAN at 500 eV (PAW, Γ point, dipole correction) then relaxed it for up to 12 steps, towards 0.12 eV/Å. Atoms tagged 0 stayed where the potentials put them, and those tagged 2 moved as one body. The undoped stacks' and crystalline oxides' values were calculated beforehand in the DFT code, with the same PAW files. A threshold shift is the vacuum step of a blank, which is the same stack with a layer of HfO₂, less this stack's. The blank's layer has as many cations as this one. What HSE06 adds to the blank is taken from a blank with eight. No cell was tested for whether bonds still join the silica to the hafnia.", "check_against_measurements": "At this dose the method failed its check. With La, Al and Y, mean shifts from the blank were 0.165 V off, where predicting no shift gives 0.166, though the three came out in the measured order. From the stack with no layer, which wasn't the check's zero, they were 0.05 V off. The measured values were interpolated or scaled from other doses, and the other elements and quantities are unchecked at this one. No measured shift was compared for Bi.", "limits": "There is no silicon channel, gate metal or fixed charge, and the layer was put at the interface by hand. The potentials have no explicit long-range electrostatics. PET-MAD's energies favour large dipoles more than r²SCAN's do, so it probably exaggerates differences between layers. The slab's free faces can set its gap. The melt's height is fixed by an assumed volume for each oxide, which the added thickness mostly repeats.", "note": "This is one small glass. Its step scatters from glass to glass by 0.6 to 1.2 V, depending on the layer, so only the mean of many is a prediction. A state's shares are as the DFT code divides it among the atoms, and another division would give other shares.", "zero_of_the_shifts": "The blank only adds HfO₂ to HfO₂, which should shift nothing, yet its vacuum step lies 0.21 ± 0.05 V from that of the stack with no layer, for an unknown cause. So the zero of these shifts is unsure by about that much, and those from the blank were mostly more negative than the measured ones.", "threshold_shift_of_all_cells_V": {"mean": -0.483, "standard_error": 0.069, "cells": 128, "mean_from_the_stack_with_no_layer": -0.269}, "r2SCAN": {"vacuum_step_hafnia_less_silica_eV": -1.271, "slab_gap_eV": 3.778, "highest_filled_state_shares": {"Si": 0.01, "O": 0.91, "Hf": 0.03, "Bi": 0.05}, "lowest_empty_state_shares": {"Si": 0.02, "O": 0.42, "Hf": 0.02, "Bi": 0.54}, "threshold_shift_V": 0.26, "largest_force_left_eV_per_angstrom": 0.035, "dopants": {"Bi": {"effective_coordination_number": 3.3, "oxygen_bond_angstrom": 2.133, "share_of_its_oxygens_on_Si": 0.45, "share_of_its_oxygens_on_Hf": 0.55}}, "Si_O_Si_bridges": 45, "oxygens_on_one_Si": 6, "O_O_bonds": 0}, "structure_from_the_learned_potentials": {"cell_angstrom": [10.5, 10.5, 28.0], "elements": "Si O Si Si Si O O O O Si O O Si O O O O O Si O O Si O O Si Si O Si O Si O O O O Si O O Si O Si O O O Si Si O Si Si Si O Si O O O Si O O O O O O O O Si O O O O O Si O O Hf O Hf O O O O O O Hf O O O Hf Hf O Hf O O Hf Hf Hf O O Hf O Hf O O Hf Hf Hf O Hf O O O Hf O O Hf Hf Hf O O O O O O Hf O O Hf O O O O O O O O O O Hf O O Hf Hf O O O O O O O Bi O Bi O O Bi Bi", "tags": "0000100111000100000111001101100111011011100001101100001110011011110010002212121222122121222221112111211221222211221221211221112222211111121111111111111111", "positions_angstrom": [[8.664, 9.329, 6.193], [10.185, 8.838, 6.132], [7.684, 6.596, 6.046], [7.259, 2.282, 8.472], [7.63, 8.796, 11.668], [2.057, 10.131, 6.114], [5.978, 1.662, 7.679], [2.427, 5.855, 11.209], [4.563, 7.238, 11.799], [2.772, 2.352, 9.057], [9.453, 3.037, 5.2], [3.985, 9.291, 7.59], [4.941, 5.082, 6.22], [9.795, 9.859, 9.451], [10.035, 4.465, 7.449], [1.264, 8.725, 8.178], [8.048, 9.364, 7.714], [1.68, 3.224, 8.246], [7.469, 8.053, 8.513], [3.454, 9.299, 12.798], [3.584, 7.251, 9.336], [1.268, 0.965, 11.27], [6.226, 5.941, 5.703], [8.746, 0.332, 5.583], [5.228, 4.298, 9.103], [3.872, 6.355, 10.656], [8.416, 2.32, 7.357], [9.056, 0.5, 10.36], [4.17, 3.108, 9.194], [5.539, 1.998, 6.133], [4.389, 0.881, 5.862], [8.312, 8.477, 15.414], [0.529, 7.612, 10.435], [7.866, 1.338, 9.648], [3.386, 0.126, 6.904], [2.286, 2.013, 10.558], [0.391, 5.007, 9.828], [2.026, 5.938, 6.067], [8.442, 10.207, 11.629], [4.634, 8.879, 11.805], [6.739, 3.694, 9.085], [6.88, 1.986, 5.21], [7.811, 8.13, 5.445], [4.512, 8.522, 8.891], [0.859, 4.606, 8.363], [10.252, 1.458, 10.872], [9.72, 4.975, 13.439], [1.22, 8.806, 6.557], [0.831, 6.098, 10.916], [4.947, 5.177, 10.421], [9.922, 4.499, 5.82], [8.8, 5.603, 5.424], [1.813, 5.718, 7.668], [5.887, 7.891, 8.372], [9.112, 7.779, 14.177], [0.132, 3.76, 13.997], [6.16, 9.21, 12.214], [4.932, 5.23, 7.823], [3.539, 5.602, 5.601], [1.564, 9.996, 10.598], [1.454, 0.994, 12.851], [0.9, 5.006, 5.304], [4.569, 9.424, 10.242], [0.676, 9.032, 9.644], [7.709, 8.138, 10.142], [8.261, 7.81, 12.77], [4.967, 3.49, 5.909], [1.839, 7.519, 5.814], [2.06, 9.327, 15.282], [8.409, 1.913, 5.786], [7.998, 6.759, 7.661], [3.024, 1.074, 8.147], [6.294, 5.332, 21.274], [7.406, 3.582, 20.984], [4.826, 0.098, 18.644], [10.128, 0.08, 20.786], [5.904, 7.166, 17.038], [7.737, 1.833, 22.798], [6.106, 8.789, 19.093], [4.928, 1.83, 22.75], [10.126, 3.575, 20.782], [3.63, 0.08, 22.373], [0.774, 7.195, 17.117], [2.158, 0.079, 20.981], [7.408, 0.085, 20.985], [2.215, 8.899, 17.377], [1.043, 1.83, 21.263], [5.973, 5.354, 19.068], [1.044, 8.83, 21.266], [2.486, 8.831, 22.796], [2.485, 1.832, 22.789], [8.882, 3.58, 22.371], [1.044, 5.328, 21.264], [10.005, 3.468, 18.636], [7.637, 2.221, 15.35], [6.426, 0.047, 17.161], [6.295, 8.834, 21.272], [8.357, 6.715, 17.72], [10.032, 7.218, 18.623], [8.314, 3.938, 17.749], [4.878, 0.083, 20.79], [4.611, 7.117, 18.647], [2.035, 5.388, 17.23], [8.882, 0.082, 22.373], [7.739, 5.331, 22.8], [2.198, 1.874, 17.433], [10.18, 1.831, 22.743], [4.929, 5.331, 22.749], [2.157, 7.08, 20.982], [6.292, 1.833, 21.274], [1.941, 1.894, 15.361], [0.798, 0.131, 17.131], [3.631, 7.079, 22.374], [3.628, 3.58, 22.373], [10.116, 0.084, 18.718], [10.125, 7.079, 20.782], [4.928, 8.83, 22.746], [0.76, 3.581, 17.179], [2.485, 5.33, 22.795], [0.864, 8.855, 19.127], [6.099, 1.834, 19.123], [8.884, 7.08, 22.374], [7.738, 8.836, 22.8], [0.842, 1.835, 19.148], [4.562, 3.636, 18.689], [3.252, 7.177, 17.049], [4.877, 7.08, 20.79], [10.18, 5.328, 22.739], [4.877, 3.58, 20.791], [2.157, 3.582, 20.978], [10.18, 8.825, 22.742], [6.88, 5.153, 15.207], [8.878, 9.07, 18.38], [3.582, 8.88, 18.922], [3.4, 5.397, 18.847], [7.294, 8.63, 17.192], [0.456, 5.361, 19.046], [7.406, 7.084, 20.99], [7.21, 2.026, 17.262], [6.965, 5.332, 17.141], [3.586, 1.849, 18.961], [3.405, 0.148, 17.17], [3.231, 3.603, 17.113], [2.176, 5.347, 15.234], [8.375, 4.289, 12.892], [0.036, 8.556, 13.816], [5.835, 3.524, 17.125], [0.545, 0.357, 14.698], [8.914, 1.59, 18.28], [2.179, 3.591, 14.092], [9.466, 6.21, 14.488], [0.078, 5.761, 12.273], [2.15, 7.858, 13.846], [6.768, 3.538, 13.979]]}, "structure_after_r2SCAN": {"cell_angstrom": [10.5, 10.5, 28.0], "elements": "Si O Si Si Si O O O O Si O O Si O O O O O Si O O Si O O Si Si O Si O Si O O O O Si O O Si O Si O O O Si Si O Si Si Si O Si O O O Si O O O O O O O O Si O O O O O Si O O Hf O Hf O O O O O O Hf O O O Hf Hf O Hf O O Hf Hf Hf O O Hf O Hf O O Hf Hf Hf O Hf O O O Hf O O Hf Hf Hf O O O O O O Hf O O Hf O O O O O O O O O O Hf O O Hf Hf O O O O O O O Bi O Bi O O Bi Bi", "tags": "0000100111000100000111001101100111011011100001101100001110011011110010002212121222122121222221112111211221222211221221211221112222211111121111111111111111", "positions_angstrom": [[8.664, 9.329, 6.193], [10.185, 8.838, 6.132], [7.684, 6.596, 6.046], [7.259, 2.282, 8.472], [7.721, 8.837, 11.64], [2.057, 10.131, 6.114], [5.978, 1.662, 7.679], [2.481, 5.803, 11.144], [4.51, 7.307, 11.815], [2.802, 2.374, 9.036], [9.453, 3.037, 5.2], [3.985, 9.291, 7.59], [4.941, 5.082, 6.22], [9.834, 9.91, 9.424], [10.035, 4.465, 7.449], [1.264, 8.725, 8.178], [8.048, 9.364, 7.714], [1.68, 3.224, 8.246], [7.469, 8.053, 8.513], [3.597, 9.503, 12.779], [3.587, 7.267, 9.336], [1.323, 1.027, 11.251], [6.226, 5.941, 5.703], [8.746, 0.332, 5.583], [5.256, 4.323, 9.109], [3.905, 6.383, 10.654], [8.416, 2.32, 7.357], [9.106, 0.554, 10.335], [4.193, 3.138, 9.185], [5.539, 1.998, 6.133], [4.389, 0.881, 5.862], [8.52, 8.891, 15.342], [0.598, 7.655, 10.423], [7.885, 1.366, 9.649], [3.386, 0.126, 6.904], [2.34, 2.06, 10.537], [0.39, 5.048, 9.827], [2.026, 5.938, 6.067], [8.48, 10.268, 11.591], [4.705, 8.945, 11.784], [6.759, 3.705, 9.073], [6.88, 1.986, 5.21], [7.811, 8.13, 5.445], [4.512, 8.522, 8.891], [0.859, 4.606, 8.363], [10.303, 1.51, 10.846], [9.86, 5.285, 13.535], [1.22, 8.806, 6.557], [0.898, 6.142, 10.892], [5.019, 5.238, 10.416], [9.922, 4.499, 5.82], [8.8, 5.603, 5.424], [1.813, 5.718, 7.668], [5.887, 7.891, 8.372], [9.305, 8.111, 14.15], [0.251, 4.086, 14.166], [6.243, 9.186, 12.187], [4.932, 5.23, 7.823], [3.539, 5.602, 5.601], [1.599, 10.046, 10.589], [1.565, 1.126, 12.815], [0.9, 5.006, 5.304], [4.623, 9.448, 10.215], [0.706, 9.076, 9.644], [7.759, 8.145, 10.13], [8.442, 7.942, 12.761], [4.967, 3.49, 5.909], [1.839, 7.519, 5.814], [2.259, 9.718, 15.246], [8.409, 1.913, 5.786], [7.998, 6.759, 7.661], [3.024, 1.074, 8.147], [6.675, 5.874, 21.224], [7.787, 4.124, 20.934], [5.188, 0.613, 18.584], [10.508, 0.622, 20.736], [6.237, 7.686, 17.011], [8.117, 2.375, 22.748], [6.481, 9.314, 19.055], [5.308, 2.372, 22.7], [10.507, 4.117, 20.732], [4.011, 0.621, 22.323], [1.106, 7.711, 17.054], [2.539, 0.621, 20.931], [7.788, 0.626, 20.934], [2.568, 9.408, 17.334], [1.423, 2.371, 21.213], [6.331, 5.881, 19.022], [1.425, 9.371, 21.216], [2.866, 9.372, 22.746], [2.866, 2.374, 22.739], [9.263, 4.121, 22.321], [1.425, 5.87, 21.214], [10.374, 3.992, 18.578], [7.889, 2.711, 15.315], [6.78, 0.573, 17.142], [6.676, 9.376, 21.222], [8.689, 7.254, 17.716], [10.389, 7.756, 18.566], [8.675, 4.464, 17.698], [5.259, 0.624, 20.74], [4.959, 7.627, 18.608], [2.378, 5.889, 17.203], [9.262, 0.624, 22.323], [8.119, 5.872, 22.75], [2.559, 2.375, 17.358], [10.56, 2.372, 22.692], [5.309, 5.873, 22.699], [2.537, 7.621, 20.932], [6.672, 2.375, 21.223], [2.229, 2.309, 15.282], [1.175, 0.642, 17.109], [4.011, 7.62, 22.324], [4.009, 4.121, 22.323], [10.484, 0.617, 18.684], [10.506, 7.62, 20.732], [5.309, 9.371, 22.696], [1.115, 4.082, 17.117], [2.866, 5.871, 22.745], [1.235, 9.379, 19.078], [6.465, 2.37, 19.082], [9.265, 7.622, 22.324], [8.119, 9.378, 22.75], [1.22, 2.369, 19.094], [4.916, 4.149, 18.645], [3.587, 7.669, 17.014], [5.258, 7.622, 20.739], [10.561, 5.87, 22.689], [5.258, 4.122, 20.741], [2.538, 4.123, 20.928], [10.561, 9.367, 22.692], [7.107, 5.68, 15.181], [9.271, 9.615, 18.258], [3.951, 9.402, 18.87], [3.752, 5.902, 18.812], [7.623, 9.146, 17.164], [0.838, 5.887, 18.975], [7.787, 7.625, 20.94], [7.568, 2.554, 17.242], [7.319, 5.86, 17.11], [3.95, 2.35, 18.888], [3.773, 0.642, 17.09], [3.581, 4.114, 17.057], [2.447, 5.797, 15.181], [8.507, 4.669, 12.939], [0.184, 8.939, 13.769], [6.186, 4.047, 17.091], [0.757, 0.744, 14.719], [9.304, 2.118, 18.199], [2.308, 4.034, 14.048], [9.721, 6.572, 14.546], [0.248, 5.927, 12.319], [2.25, 8.172, 13.866], [6.886, 4.011, 14.04]]}, "run_times": ["melt and quench of 2 cells with the learned potential PET-MAD, 64 runs (154 atoms): 1,754 to 5,091 s each on 4 vCPUs (AMD EPYC, Intel Xeon).", "r²SCAN relaxation, 128 runs (154 atoms): 95 to 1,143 s each on 16 vCPUs (AMD EPYC, Intel Xeon).", "HSE06 single point, 4 runs (154 atoms): 344 to 1,081 s each on 16 vCPUs (AMD EPYC, Intel Xeon)."]}